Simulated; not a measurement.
{"formula": "Gd0.625Y0.375AlO3", "space_group": "Pnma", "property": "random alloy", "of": {"alloy": "Gd1-xYxAlO3", "x": 0.375}, "method": {"name": "r²SCAN on a special quasirandom cell of 80 atoms, at 0 K and without the entropy of mixing; the gap is HSE06's without spin–orbit coupling, from that cell's highest filled level to its lowest empty one", "program": "The DFT code, and icet 4.0 for the arrangement"}, "notes": ["The gap is that of one small arrangement, whose outermost levels may lie on a few atoms, so it can differ in a larger cell.", "r²SCAN can choose the wrong magnetic order for an end member, or give one to a crystal that really has none.", "Our list of phases has no other structure of this formula, so none was compared."], "structure": {"cell": {"a": 5.315, "b": 7.421, "c": 5.222}, "sites": [[{"Gd": 0.625, "Y": 0.375}, "4c", 0.045, 0.25, 0.4898], ["Al", "4a", 0, 0, 0], ["O", "4c", 0.4823, 0.25, 0.5779], ["O", "8d", 0.2113, 0.5413, 0.7116]], "relaxed_in": "r²SCAN", "starting_structure": "one between the relaxed GdAlO3 and YAlO3, both begun in the structure of GdAlO3, which is a measured one from the Crystallography Open Database"}, "values": {"band_gap_eV": 7.03, "mixing_energy_meV_per_atom": 1.6, "interaction_parameter_eV_per_shared_site": 0.033, "formation_energy_eV_per_atom": -3.599, "net_spin_moment_μB_per_atom": 0.0, "mean_sizes_of_spin_moments_in_atomic_spheres_μB": {"Gd": 6.86}, "density_g_per_cm3": 6.66, "volume_Å3_per_atom": 10.3, "volume_above_vegards_law_percent": 0.0}, "ground_state": {"method": "r²SCAN", "program": "dft", "energy_above_hull_meV_per_atom": 2}, "notes_on_the_results": {"notes": ["The cell's spins were started in the antiferromagnetic order that was found for GdAlO3. No other start was tried, so a lower state may exist, and a real alloy's spins may be disordered. The mixing energy is taken from each end member's own lowest state, which for YAlO3 has no moments.", "The search for the arrangement kept half of the Y atoms on the sites of each direction of spin, as a random alloy has them on average. The cell is partly ordered, since its pairs' correlations miss a random alloy's by up to 0.56, so its mixing energy may differ from a random alloy's.", "The structure is the supercell's average, in GdAlO3's symmetry, and the atoms lie up to 0.04 Å from its sites. A learned potential took the relaxation's first steps, and DFT finished it.", "The formation energy is relative to ferromagnetic hcp Gd, hcp Y (ferromagnetic in r²SCAN, unlike the real metal; the moments lower it by about 40 meV per atom), fcc Al and O₂ molecules."], "on_the_method": {"known_error": "In our tests on 19 crystals other than halides to which it gave over 6 eV, HSE06 missed the measured gap, mostly an edge of absorption, by 0.65 eV on average, and was usually too narrow."}}, "run_times": {"this_property": ["r²SCAN single point, 13 runs (20 atoms): from 13 s (54 k-points, spin-polarised, light settings) to 69 s (200 k-points, spin-polarised) on 4 vCPUs, summing to 4.5 min.", "r²SCAN single point, 10 runs (spin-polarised): from 7 s (40 atoms, 3×3×3 k-mesh, light settings) to 6.0 min (80 atoms, 48 k-points) on 16 vCPUs, summing to 7.6 min.", "r²SCAN relaxation, 3 runs: from 8 s (20 atoms, 54 k-points, spin-polarised, 6 steps) to 6.4 min (80 atoms, 3×3×3 k-mesh, spin-polarised, 5 steps) on 16 vCPUs, summing to 6.7 min.", "r²SCAN single point with band energies, 4 runs: from 8 s (20 atoms, 54 k-points, bands at 80 k-points) to 5.4 min (80 atoms, 48 k-points, bands at 37 k-points, spin-polarised) on 16 vCPUs, summing to 10 min.", "r²SCAN single point with band energies, 3 runs (20 atoms): from 16 s (54 k-points, bands at 12 k-points) to 2.5 min (200 k-points, bands at 18 k-points, spin-polarised) on 4 vCPUs, summing to 4.5 min.", "The learned potential PET-MAD, first guess at the structure, which DFT may not use (20 atoms): 11 s on 4 vCPUs (Intel Xeon).", "The learned potential PET-OMat, relaxations of the shaken end members, with the choice of their supercell (80 atoms): 16 s on 4 vCPUs (Intel Xeon).", "icet and the learned potential PET-OMat, search for a special quasirandom structure, and its relaxation to start DFT from, 2 runs (80 atoms): 20 to 29 s each on 4 vCPUs.", "HSE06 single point with band energies (80 atoms, 8 k-points, bands at 1 k-point, spin-polarised): 4.5 min on 32 vCPUs (Intel Xeon).", "Together these used 9.5 vCPU-hours.", "Its runs, timed or not, include those on its pure end members."]}}